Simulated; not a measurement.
{"step": "H2O* + I* → HI* + OH*", "face": "IrSi(011)", "about": "Part of a network of reactions for the thermal atomic layer deposition of IrSi on itself. The slab was cut from the crystal at rev-vdW-DF2's lattice (a = 5.556, b = 3.295, c = 6.265 Å), and is 7.4 Å thick, with its lowest 50% of atoms held and Si outermost. In rev-vdW-DF2 it had the lowest surface energy, by only 1 to 3%, of 38 endings of 9 low-index faces that aren't polar, each in its smallest cell, at chemical potentials midway between those of the film's equilibria with its two neighbouring solids. In rev-vdW-DF2's tests of this slab with Cl, CO and an adatom, a finer k-mesh than the energies' moved an energy of adsorption by up to 0.03 eV (1.6%), and more held layers by 0.07 eV (4.1%), where the percentages are of those energies' mean size.", "method": "Plane-wave PAW DFT in our DFT code. rev-vdW-DF2 made the structures and vibrations, from starts that learned potentials proposed, and r²SCAN+rVV10, optB88-vdW and RPBE are single points on those structures. optB88-vdW is close kin to rev-vdW-DF2, so their agreement shows little, and RPBE has no dispersion, so it binds large fragments too weakly. A star marks what is adsorbed. Each fragment is alone in its cell on a clean face, where a film that grows is crowded and rough. Energies are electronic, with no zero-point energy unless they say so. The slab is Ir48Si48, with its lowest 48 atoms held, in a cell of 1.57 nm² by 25 Å, with a dipole correction. Its k-mesh is 2×2 shifted for structures and 2×2 shifted for energies, which are extrapolated from a Gaussian smearing of 0.2 eV. Each energy had a search for lower electronic states. rev-vdW-DF2's also tested for a magnet, and the other methods have spin only where it found one. Wavenumbers are with the slab held still, so by the reduced mass the stretch of a bond to one of its atoms is too low, by up to about half where that atom is much the lighter. Reactants and products are each at their lowest found, and apart, from runs that aren't among those timed here. Atoms count as bonded within 1.22 times the sum of their covalent radii plus 0.1 Å, and hollows of different stacking aren't told apart.", "search": "The learned potential PET-MAD began 36 scans and 80 guesses with the bonds half made, and refined the lowest. Another learned potential climbed from 32 copies of the lowest tops. DFT tried 2 of the lowest paths, and a lower one may exist. Moves between sites and conformers are taken to be faster than the step. One calculator jumped between all these structures, which is the likely cause of any warning on its trajectory's energy.", "known_errors": ["Against 15 barriers of small molecules on Ru, Rh, Ir and NiAl, derived from measurements (three are those of functionals that match molecular beams, one of them RPBE), the mean absolute error was 0.41 eV (46% of the mean size) in rev-vdW-DF2, 0.50 (55%) in r²SCAN+rVV10, 0.35 (39%) in optB88-vdW and 0.16 (18%) in RPBE. On average rev-vdW-DF2 put the 7 from the gas 0.56 eV (77%) too low, the 5 splittings on the surface 0.29 eV (31%) too low and the 3 recombinations 0.28 eV (22%) too high. In rev-vdW-DF2, 29 differences between them of over 0.2 eV (0.87 on average) were 58% off, and 86% had the right sign. So rev-vdW-DF2 missed our pass mark (0.2 eV and 25%, with differences under 50% off and 85% right in sign). RPBE met it. Trends between faces are barely tested. No measured case had a halogen, a precursor or a large ligand, or was on Mo or a silicide.", "A random 162 steps were searched again on PET-MAD alone, about three times as hard and from another seed. In rev-vdW-DF2 its top was over 0.1 eV lower (about 14% of a typical barrier) in 24, and that much higher in 11. Only 10 of the lower ones were converged saddles that lead to the products, and those were at most 0.5 eV lower.", "As a test of the program alone, VASP made r²SCAN+rVV10 single points on the same structures for 1099 steps of smaller fragments without spin. Its barriers differed from our DFT code's by a mean 0.004 eV (0.6% of their mean size), and by at most 0.03."], "outcome": "On the lowest proposed path DFT found no saddle, and its products relaxed straight back to the reactants. The path may rise further, so the barrier is a lower bound for it. The top is no stationary point: DFT relaxed it with its reacting coordinates held where PET-MAD's path was highest, and with springs on any other bond within the adsorbate that was about to part.", "reaction_energy_eV": {"rev-vdW-DF2": 0.48, "r²SCAN+rVV10": 0.59, "optB88-vdW": 0.42, "RPBE": 0.58, "range": "0.17 eV, 33% of their mean size (0.17 eV without RPBE)", "signs": "agree"}, "in_rev-vdW-DF2": {"apart": {"H2O*": "O to 1 Si", "I*": "I to 1 Si", "HI*": "I to 1 Ir", "OH*": "O to 1 Si"}, "along_the_path": {"before": {"eV_against_the_top_on_the_structures_mesh": -0.71, "parting_O1–H2_Å": 1.02, "forming_H2–I4_Å": 2.42, "bonded": "O to 1 Si; I to 1 Si"}, "top": {"eV_against_the_top_on_the_structures_mesh": 0.0, "parting_O1–H2_Å": 2.54, "forming_H2–I4_Å": 1.6, "bonded": "O to 1 Si; I to 1 Si"}}, "at_the_top": {"bonds_to_the_slab_Å": {"O1–Si(s)": [1.68], "I4–Si(s)": [3.0]}, "own_bonds_Å": {"O1–H3": 0.97, "H2–I4": 1.6}, "bader_charge_e": -0.68, "bader_charges_e": {"O1": -1.37, "H2": -0.01, "H3": 0.56, "I4": 0.14}, "work_function_eV": {"clean": 4.95, "with_it": 4.57}, "largest_move_of_a_slab_atom_Å": 0.2, "wavenumbers_cm-1": "260i 170i 20 40 67 139 173 232 626 831 2323 3683", "structure_Å": "O1 0.00 0.00 1.86; H2 -0.22 -2.20 3.11; H3 0.39 0.81 2.24; I4 -0.65 -3.74 2.96; Si(s) 0.13 -0.10 0.20; Si(s) -1.12 -3.47 0.01"}}, "notes": ["In RPBE the top lies below the reactants or the products, so the barrier is only the rise to the higher of those."], "notes_on_the_results": {"doubts": ["The minimum just before the top, with the reactants side by side, lies 0.21 eV below them apart, so the barrier from there is that much higher."]}, "run_times": ["a search for a fragment's poses with the learned potential PET-MAD (99 atoms): 158 s on 16 vCPUs (AMD EPYC).", "a search for a step's saddles with the learned potential PET-MAD (100 atoms): 4,115 s on 16 vCPUs (Intel Xeon).", "rev-vdW-DF2 search for a saddle and its ends in our DFT code, with the learned potential PET-MAD choosing the steps, 2 runs (100 atoms): 137 to 3,749 s each on 16 vCPUs (AMD EPYC, Intel Xeon).", "rev-vdW-DF2 relaxation of a slab in our DFT code (96 atoms): 55 s on 16 vCPUs (AMD EPYC).", "rev-vdW-DF2 single point on a slab in our DFT code, with a search for lower electronic states, 3 runs (96 to 100 atoms): 29 to 380 s each on 16 vCPUs (AMD EPYC, Intel Xeon).", "r²SCAN+rVV10 single point on a slab in our DFT code, with a search for lower electronic states, 2 runs (96 to 100 atoms): 116 to 478 s each on 16 vCPUs (AMD EPYC, Intel Xeon).", "optB88-vdW single point on a slab in our DFT code, with a search for lower electronic states, 2 runs (96 to 100 atoms): 31 to 78 s each on 16 vCPUs (AMD EPYC).", "RPBE single point on a slab in our DFT code, with a search for lower electronic states, 2 runs (96 to 100 atoms): 21 to 60 s each on 16 vCPUs (AMD EPYC, Intel Xeon).", "searches for saddles and their ends with a learned potential, and not DFT (100 atoms): 52 s on one shared H100.", "rev-vdW-DF2 force constants of an adsorbate by finite differences in our DFT code (100 atoms): 448 s on 16 vCPUs (AMD EPYC)."]}